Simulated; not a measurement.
{"property": "hyperfine couplings of a paramagnetic defect, as ESR and ENDOR would see them", "host": "polar orthorhombic HfO₂", "formula": "HfO2", "defect": "Sc on a site of Hf next to Si on a site of Hf", "symbol": "Sc_Hf–Si_Hf", "charge": 0, "spin_S": "1/2", "method": "Every coupling is calculated by DFT, and not measured, in the plane-wave PAW program VASP 6.6.1 (a patched build), with the tensors as in Szász, Hornos, Marsman and Gali (Phys. Rev. B 88, 075202). Each is under its method's name: the screened hybrid HSE06; DD-PBE0, an unscreened hybrid with a share of 1/ε∞ = 0.212 of exact exchange (with ε∞ from r²SCAN in our DFT code); the meta-GGA r²SCAN; or the GGA PBEsol. With less exact exchange a trapped carrier tends to spread further. The cell has 144 sites, on r²SCAN's lattice from our DFT code, with the Γ point alone, a cutoff of 400 eV and the PAW files Hf_sv, O, Sc_sv and Si_GW. The starting structure and the spin came from an earlier search over sites, shapes and spins, in r²SCAN and HSE06 in our DFT code. HSE06 relaxed it at that spin, aiming at forces under 0.05 eV/Å. Each method was then made self-consistent at that one structure and spin, from HSE06's orbitals. The contact term includes VASP's perturbative term for the core's polarisation at O and Sc, which VASP finds with a GGA's potential in every method. It leaves out the frozen core's polarisation at Hf and Si. No quadrupole coupling is given for Hf, as the field gradient there depends too much on the PAW file or on spin–orbit coupling. The calculation is scalar-relativistic, with no spin–orbit coupling, and so has no g shift and no orbital term. It has no vibrations either. Nuclear spins, moments and abundances are from EasySpin's table, after Stone (IAEA INDC(NDS)-0658 and 0650).", "lab_check": "For nuclei other than transition-metal guests' own, the method passed its check against 73 measured couplings of 45 centres: HSE06's median error in a coupling's size was 7%, with 65 within 30%. DD-PBE0's was 7%, r²SCAN's 10% and PBEsol's 19%. HSE06's median error in 16 measured quadrupole couplings' sizes was 8%, and 58 of 71 centres had the point group of their source's model. Signs weren't checked, and many of the measured values were read from abstracts or from others' tables. Another 8 measured centres have no finished calculation.", "known_error": "In tests in HSE06 on a few centres, the largest coupling of the atom with the most spin changed by up to 7% in a cell twice as large (5 centres, in SiC, AlN, Si₃N₄ and HfO₂), by up to 3% with a higher cutoff and finer grids (9 centres), and by under 1% when relaxed further (10). In the first two of those tests, weaker couplings changed by up to 11% and 6%. All of those were at the Γ point. For five more centres in smaller cells of InGaZnO₄, In₂O₃ and ZnO, three of them at a mean-value point, the higher cutoff and finer grids changed none by over 4%. In narrower gaps the spin reaches further, and the errors are larger: for Se⁺ in Si, in PBEsol, 512 sites on a mesh changed the nearest Si's coupling by about 20%, and a weaker one by over a factor of two. Each PAW file was tested on a few small radicals or free ions, against all-electron X2C in PySCF in the same functional, with the coupling's operator by our own code. Each isotope below has VASP's error in a for the worst test with s-like spin, and for the worst with pure p or d spin, whose a comes from polarisation alone, where there was such a test. Those errors are percentages of the all-electron HSE06 value, and a positive one lies on the side away from zero. With p or d spin, much of r²SCAN's and PBEsol's difference from HSE06 in a is this error in the core's treatment, so b and the atoms' spins compare the functionals more fairly. The field gradients weren't tested in that way. Quadrupole couplings of B, Zn, Ga, Ge and In may be somewhat off. Searching 61 defects again, with three times the random moves, found a lower state at 7 of their 183 stable charges (4%).", "definitions": "Couplings are for H = S·A·I, with the state's whole spin S, and include the sign of the isotope's magnetic moment. The isotropic part a is the contact term. The axial part b is half of the dipolar principal value of largest size, so an axial tensor has a + 2b along its axis and a − b across it. At g = 2, 28.0 MHz splits a line by 1 mT. Vzz is the electric field gradient's principal value of largest size, and η is |Vxx − Vyy|/|Vzz|. In the methods other than HSE06, b and Vzz are from the principal values whose axes lie nearest to HSE06's. An atom's spin is the net spin, in electrons, of all the space that is nearer to it than to any other atom, so a vacancy's is shared among its neighbours. The parts by angular momentum are those within its PAW sphere, which misses much of a diffuse orbital and can take in some of a neighbour's. Places are in Å from the defect's middle. They and the axes are in the Cartesian frame of the primitive cell below. A small v is a vacancy.", "notes": ["The search met a lower state, at this charge or another, in which the host had rearranged further or another defect had formed. That state wasn't taken as a start.", "In the search for starts this host's cell held electrons even around isovalent Zr, so a weakly held electron may be partly the host's own."], "structure_in_HSE06": {"in_words": "One Si lies 0.44 Å from a 7-fold site of Hf, with 6 O at 1.77 to 1.87 Å. One Sc lies on a 7-fold site of Hf, with 7 O at 2.03 to 2.57 Å. Those two atoms are 4.05 Å apart.", "atoms_as_element_x_y_z_spin": ["Si -0.31 1.38 1.45 -0.01", "Sc 0.31 -1.38 -1.45 0.00", "O 0.64 0.17 0.57 0.79", "O 1.08 2.28 2.16 0.01", "O -0.53 0.38 2.93 0.00", "O -1.33 2.55 2.39 0.00", "O -1.63 0.36 0.63 0.17", "O -0.83 2.50 0.04 0.00", "O -0.58 0.29 -2.16 0.00", "O 1.40 -2.78 -2.65 0.00", "O -1.06 -2.32 -0.10 0.00", "O 2.06 -0.35 -2.13 0.00", "O 1.57 -2.55 -0.08 0.00", "O -1.28 -2.41 -2.67 0.00"]}, "spin_on_all_atoms_by_element": {"HSE06": {"Hf": -0.01, "O": 1.02, "Sc": 0.0, "Si": -0.01}, "DD-PBE0": {"Hf": -0.01, "O": 1.02, "Sc": 0.0, "Si": -0.01}, "r²SCAN": {"Hf": -0.01, "O": 1.02, "Sc": 0.0, "Si": -0.01}, "PBEsol": {"Hf": -0.01, "O": 1.02, "Sc": 0.0, "Si": -0.01}}, "isotopes": {"²⁹Si": {"I": "1/2", "γ/2π_MHz/T": -8.465, "natural_abundance_percent": 4.6832, "tests_on_radicals": {"with s-like spin": {"all_electron_a_in_HSE06_MHz": -416, "VASP's_error_percent": {"HSE06": 1, "r²SCAN": -5, "PBEsol": 2}}, "with pure p spin": {"all_electron_a_in_HSE06_MHz": -145, "VASP's_error_percent": {"HSE06": 3, "r²SCAN": -15, "PBEsol": 8}}, "VASP's_error_in_b_in_HSE06_percent": -1}}, "⁴⁵Sc": {"I": "7/2", "γ/2π_MHz/T": 10.359, "Q_barn": -0.22, "natural_abundance_percent": 100.0, "tests_on_radicals": {"with pure d spin": {"all_electron_a_in_HSE06_MHz": -230, "VASP's_error_percent": {"HSE06": 3, "r²SCAN": -24, "PBEsol": 4}}, "with s-like spin": {"all_electron_a_in_HSE06_MHz": 1569, "VASP's_error_percent": {"HSE06": -4, "r²SCAN": 1, "PBEsol": -4}}, "VASP's_error_in_b_in_HSE06_percent": 13}}, "¹⁷O": {"I": "5/2", "γ/2π_MHz/T": -5.774, "Q_barn": -0.0256, "natural_abundance_percent": 0.038, "tests_on_radicals": {"with s-like spin": {"all_electron_a_in_HSE06_MHz": -275, "VASP's_error_percent": {"HSE06": 3, "r²SCAN": 15, "PBEsol": 6}}, "with pure p spin": {"all_electron_a_in_HSE06_MHz": -58.8, "VASP's_error_percent": {"HSE06": 5, "r²SCAN": 69, "PBEsol": 19}}, "VASP's_error_in_b_in_HSE06_percent": 2}}, "¹⁷⁷Hf": {"I": "7/2", "γ/2π_MHz/T": 1.728, "Q_barn": 3.37, "natural_abundance_percent": 18.6, "tests_on_radicals": {"with pure d spin": "none", "with s-like spin": {"all_electron_a_in_HSE06_MHz": 511, "VASP's_error_percent": {"HSE06": 10, "r²SCAN": 10, "PBEsol": 12}}, "VASP's_error_in_b_in_HSE06_percent": -7}}}, "about_the_shells": "No symmetry was imposed on the runs. The approximate point group has those of the crystal's operations that keep the nearby atoms within 0.07 Å (0.2 Å in a flexible network, if its bonds match), and the main spins and their couplings within 15%, in HSE06 or on a mesh if one was run. Spins and tensors are averaged over it, since the supercell and its k-point often have less symmetry than the defect. Where they split like nuclei by more than that, the group found is too low. A shell is the nuclei of one element that lie about as far from the defect's middle and whose principal values match within about 5% of the largest, by symmetry or by chance. Its values are their mean, and its place, neighbours and axis are those of one of them. Only the defect's own atoms, those with the most spin and the most strongly coupled are given, and none that lies nearly as close to the defect's image in the next cell. The values are for one frozen structure, whose spin can be gathered on fewer atoms than ESR finds. A real centre that hops or tunnels between like distortions shows their average, and one on another of the host's sites may differ.", "approximate_point_group": "C1", "shells": [{"nucleus": "²⁹Si", "count": 1, "role": "the defect's own", "place_Å": "-0.31 1.38 1.45", "from_the_nearest_atom_with_the_most_spin_Å": 1.77, "neighbours": "6 O at 1.77 to 1.87 Å", "spin_on_each_atom": {"HSE06": -0.013, "DD-PBE0": -0.013, "r²SCAN": -0.013, "PBEsol": -0.01}, "spin_in_its_sphere_in_HSE06": {"s": -0.004, "p": -0.008, "d": -0.003}, "isotropic_a_MHz": {"HSE06": 33.1, "DD-PBE0": 32.3, "r²SCAN": 31.4, "PBEsol": 28.6}, "axial_b_MHz": {"HSE06": -0.64, "DD-PBE0": -0.64, "r²SCAN": -0.47, "PBEsol": -0.52}, "principal_values_in_HSE06_MHz": [34.2, 33.3, 31.8], "axis_of_b_in_HSE06": "-0.61 0.74 0.27"}, {"nucleus": "⁴⁵Sc", "count": 1, "role": "the defect's own", "place_Å": "0.31 -1.38 -1.45", "from_the_nearest_atom_with_the_most_spin_Å": 2.57, "neighbours": "7 O at 2.03 to 2.57 Å", "spin_on_each_atom": {"HSE06": -0.002, "DD-PBE0": -0.002, "r²SCAN": -0.002, "PBEsol": -0.002}, "spin_in_its_sphere_in_HSE06": {"d": -0.002}, "isotropic_a_MHz": {"HSE06": -1.04, "DD-PBE0": -0.93, "r²SCAN": -1.33, "PBEsol": -0.68}, "core's_part_of_a_in_HSE06_MHz": 0.23, "axial_b_MHz": {"HSE06": 1.0, "DD-PBE0": 1.0, "r²SCAN": 0.9, "PBEsol": 0.95}, "principal_values_in_HSE06_MHz": [-2.08, -2.01, 0.95], "axis_of_b_in_HSE06": "0.06 0.60 0.80", "quadrupole_coupling_eQVzz/h_MHz": {"HSE06": -33.5, "DD-PBE0": -33.4, "r²SCAN": -33.4, "PBEsol": -31.5}, "η_in_HSE06": 0.34}, {"nucleus": "¹⁷O", "count": 1, "role": "the one with the most spin in HSE06", "place_Å": "0.64 0.17 0.57", "neighbours": "1 Si at 1.77 Å, 1 Sc at 2.57 Å and 1 Hf at 2.65 Å", "spin_on_each_atom": {"HSE06": 0.785, "DD-PBE0": 0.768, "r²SCAN": 0.73, "PBEsol": 0.634}, "spin_in_its_sphere_in_HSE06": {"s": 0.012, "p": 0.647}, "isotropic_a_MHz": {"HSE06": -50.9, "DD-PBE0": -47.0, "r²SCAN": -94.8, "PBEsol": -29.0}, "core's_part_of_a_in_HSE06_MHz": 104, "axial_b_MHz": {"HSE06": -121, "DD-PBE0": -119, "r²SCAN": -114, "PBEsol": -96.7}, "principal_values_in_HSE06_MHz": [-293, 70.7, 69.8], "axis_of_b_in_HSE06": "0.91 0.41 0.04", "quadrupole_coupling_eQVzz/h_MHz": {"HSE06": -12.2, "DD-PBE0": -11.9, "r²SCAN": -11.0, "PBEsol": -8.88}, "η_in_HSE06": 0.68}, {"nucleus": "¹⁷O", "count": 1, "place_Å": "-1.63 0.36 0.63", "from_the_nearest_atom_with_the_most_spin_Å": 2.28, "neighbours": "1 Si at 1.86 Å and 2 Hf at 2.09 to 2.21 Å", "spin_on_each_atom": {"HSE06": 0.175, "DD-PBE0": 0.185, "r²SCAN": 0.201, "PBEsol": 0.234}, "spin_in_its_sphere_in_HSE06": {"s": 0.006, "p": 0.153}, "isotropic_a_MHz": {"HSE06": -38.6, "DD-PBE0": -37.1, "r²SCAN": -46.8, "PBEsol": -28.9}, "core's_part_of_a_in_HSE06_MHz": 25.4, "axial_b_MHz": {"HSE06": -30.1, "DD-PBE0": -31.6, "r²SCAN": -33.9, "PBEsol": -37.4}, "principal_values_in_HSE06_MHz": [-98.8, -8.73, -8.27], "axis_of_b_in_HSE06": "0.94 -0.31 -0.15", "quadrupole_coupling_eQVzz/h_MHz": {"HSE06": -2.94, "DD-PBE0": -2.93, "r²SCAN": -2.85, "PBEsol": -2.86}, "η_in_HSE06": 0.32}, {"nucleus": "¹⁷O", "count": 1, "place_Å": "3.40 0.30 0.42", "from_the_nearest_atom_with_the_most_spin_Å": 2.77, "neighbours": "3 Hf at 2.01 to 2.22 Å", "spin_on_each_atom": {"HSE06": 0.03, "DD-PBE0": 0.032, "r²SCAN": 0.039, "PBEsol": 0.051}, "spin_in_its_sphere_in_HSE06": {"s": 0.001, "p": 0.027}, "isotropic_a_MHz": {"HSE06": -6.77, "DD-PBE0": -6.47, "r²SCAN": -8.75, "PBEsol": -4.98}, "core's_part_of_a_in_HSE06_MHz": 4.5, "axial_b_MHz": {"HSE06": -5.58, "DD-PBE0": -5.83, "r²SCAN": -6.94, "PBEsol": -8.3}, "principal_values_in_HSE06_MHz": [-17.9, -1.25, -1.13], "axis_of_b_in_HSE06": "0.98 -0.15 -0.11", "quadrupole_coupling_eQVzz/h_MHz": {"HSE06": 1.82, "DD-PBE0": 1.78, "r²SCAN": 1.66, "PBEsol": 1.57}, "η_in_HSE06": 0.41}, {"nucleus": "¹⁷⁷Hf", "count": 2, "place_Å": "2.68 -1.39 1.22", "from_the_nearest_atom_with_the_most_spin_Å": 2.65, "neighbours": "7 O at 2.01 to 2.65 Å", "spin_on_each_atom": {"HSE06": -0.002, "DD-PBE0": -0.002, "r²SCAN": -0.003, "PBEsol": -0.002}, "spin_in_its_sphere_in_HSE06": {"d": -0.002}, "isotropic_a_MHz": {"HSE06": -5.8, "DD-PBE0": -5.88, "r²SCAN": -6.72, "PBEsol": -6.64}, "axial_b_MHz": {"HSE06": 0.16, "DD-PBE0": 0.17, "r²SCAN": 0.17, "PBEsol": 0.17}, "principal_values_in_HSE06_MHz": [-6.09, -5.84, -5.47], "axis_of_b_in_HSE06": "0.72 0.29 0.63"}, {"nucleus": "¹⁷⁷Hf", "count": 1, "place_Å": "-2.19 1.28 -1.30", "from_the_nearest_atom_with_the_most_spin_Å": 3.57, "neighbours": "7 O at 2.05 to 2.37 Å", "spin_on_each_atom": {"HSE06": -0.001, "DD-PBE0": -0.001, "r²SCAN": -0.001, "PBEsol": -0.001}, "spin_in_its_sphere_in_HSE06": {"d": -0.001}, "isotropic_a_MHz": {"HSE06": -4.07, "DD-PBE0": -4.18, "r²SCAN": -5.16, "PBEsol": -5.36}, "axial_b_MHz": {"HSE06": 0.13, "DD-PBE0": 0.13, "r²SCAN": 0.13, "PBEsol": 0.14}, "principal_values_in_HSE06_MHz": [-4.3, -4.1, -3.82], "axis_of_b_in_HSE06": "-0.46 -0.08 0.88"}, {"nucleus": "¹⁷⁷Hf", "count": 1, "place_Å": "5.24 1.30 1.16", "from_the_nearest_atom_with_the_most_spin_Å": 4.77, "neighbours": "7 O at 2.03 to 2.29 Å", "spin_on_each_atom": {"HSE06": 0.0, "DD-PBE0": 0.0, "r²SCAN": 0.0, "PBEsol": 0.0}, "isotropic_a_MHz": {"HSE06": 1.78, "DD-PBE0": 1.89, "r²SCAN": 2.11, "PBEsol": 2.2}, "axial_b_MHz": {"HSE06": 0.31, "DD-PBE0": 0.33, "r²SCAN": 0.38, "PBEsol": 0.51}, "principal_values_in_HSE06_MHz": [2.41, 1.48, 1.46], "axis_of_b_in_HSE06": "0.84 0.33 0.43"}], "agreement_between_methods": {"about": "Each is against HSE06. The overlap is 1 − Σ|s − s′|/Σ(|s| + |s′|) over all atoms, and is 1 where their spins are the same. The counts and the mean are over the shells above that have a principal value of 5 MHz or more in HSE06, and the mean is of the changes' sizes, in the principal value whose axis lies nearest to that of HSE06's largest. DD-PBE0 has nearly HSE06's share of exact exchange in this host, so their agreement is little test.", "DD-PBE0": {"overlap_of_the_atoms'_spins": 0.98, "shells_with_the_same_sign_of_a": "5 of 5", "same_strongest_shell": true, "mean_change_in_the_largest_principal_value_percent": 2}, "r²SCAN": {"overlap_of_the_atoms'_spins": 0.95, "shells_with_the_same_sign_of_a": "5 of 5", "same_strongest_shell": true, "mean_change_in_the_largest_principal_value_percent": 15}, "PBEsol": {"overlap_of_the_atoms'_spins": 0.86, "shells_with_the_same_sign_of_a": "5 of 5", "same_strongest_shell": true, "mean_change_in_the_largest_principal_value_percent": 16}}, "host_crystal": {"space_group": "Pca2_1", "primitive_cell_Å": ["0.0000 5.0301 0.0000", "0.0000 0.0000 5.0588", "5.2461 0.0000 0.0000"], "supercell_matrix": [[-2, 1, -1], [1, -2, -1], [-1, -2, 1]], "nearest_image_Å": 12.4}, "run_times": ["a rough start in PBEsol or PBEsol+U, an HSE06 relaxation, and the couplings in HSE06 and then in the three other methods, in VASP (144 atoms): 6,066 s on 16 vCPUs (Intel Xeon)."]}